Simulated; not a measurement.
{"formula": "Cs2TeI6", "space_group": "Fm-3m", "property": "point defect", "of": {"defect": "Se on I's site"}, "method": {"name": "r²SCAN+rVV10 supercell at one k-point, searched from several starting structures in PBEsol, corrected for its size, and set against HSE06's band edges", "program": "VASP 6.6.1, with our DFT code for the band edges and the permittivity, and pydefect 0.10.1 for the correction", "known_error": "Twenty-four acceptors' levels were 0.26 eV from measured ones on average, and mostly too deep; formation energies were 0.5 eV off for Schottky and Frenkel pairs, nearly all in halides, and a like calculation of neutral oxygen vacancies was 0.8 eV off."}, "notes": ["Charges from +3 to −1 were calculated, in a supercell of 54 atoms whose images lie 14.3 Å apart. There, at one mean-value k-point, away from Γ, VASP relaxed 18 defect structures with PBEsol, and then, with r²SCAN+rVV10, the best at each charge that the defect held. A relaxation stops, often at its first step in the second functional, once it is predicted to gain under 4 meV more in the first or 8 meV in the second, and that gain is counted. One that runs out of steps may have up to 50 meV left. The size correction (after Kumagai and Oba) uses a static permittivity of 9.0.", "Only the nearest neighbours are listed, so longer bonds may be left out.", "The remaining notes are on the crystal's structure and ground state.", "The gap of a halide in r²SCAN+rVV10 is typically 25 to 35% too narrow, by our tests.", "With spin–orbit coupling a gap in r²SCAN+rVV10 is usually too narrow, so it needn't be nearer the real one than the gap without."], "caution": "Some of these results are doubtful; see the notes after them.", "structure": {"cell": {"a": 11.683}, "sites": [["Cs", "8c", 0.25, 0.25, 0.25], ["Te", "4a", 0, 0, 0], ["I", "24e", 0.252, 0, 0]], "relaxed_in": "r²SCAN+rVV10", "starting_structure": "a calculated one from the Materials Project"}, "values": {"stable_charges": null, "transition_levels": null, "formation_energy_with_fermi_level_at_valence_band_top_eV": null, "formation_energy_with_fermi_level_in_mid_gap_eV": null}, "ground_state": {"method": "r²SCAN+rVV10", "program": "our DFT code", "energy_above_hull_meV_per_atom": 0, "magnetic_order": "none"}, "notes_on_the_results": {"notes": ["The band edges are HSE06's, by our DFT code, 1.8 eV apart. Aligned by the mean electrostatic potential, HSE06's valence-band top lies 0.19 eV below r²SCAN+rVV10's, and its conduction-band bottom 0.13 eV above r²SCAN+rVV10's, whose gap is 1.46 eV with the supercell's settings. These values leave out spin–orbit coupling, which narrows the ground state's gap by 0.23 eV. Unless it is said below, a deep level stays put while those edges move, so its depth changes by that edge's shift.", "The defect's levels aren't settled, since at a charge of +3 the whole cell rearranged. Started from the same rearrangement, the perfect supercell gains nothing that matters in PBEsol, so the rearrangement is the defect's own, and reaches too far for this cell.", "The study goes on without counting those runs of the defect, so none of the numbers below is settled. As the Fermi level rises through the gap, the defect's charge goes from +1 to 0, then −1. (+1/0) isn't settled: it comes out 0.36 eV above the valence-band top and 1.41 eV below the conduction-band bottom, but would move towards the trapped hole's level by as much as that one is too deep. The crossing (+1/−1) doesn't depend on that, and lies 0.73 eV above the valence-band top. (0/−1) lies 1.09 eV above the valence-band top and 0.68 eV below the conduction-band bottom: its hole traps itself on a single Se (one with 4 Cs and 1 Te neighbours). That comes from the closed shell's own orbital, counted from the band edge, which avoids the self-interaction that spreads such a carrier. This level moves with that edge, so HSE06's shift is no part of its depth. A missing state could only deepen the acceptor level.", "At a charge of −1, it has 1 Te at 2.44 Å, where I had 1 Te at 2.94 Å. At a charge of +1, it has 1 I at 2.59 Å and 1 Te at 2.72 Å, where I had 1 Te at 2.94 Å, and lies 0.4 Å off the site, and one I atom has moved 2.0 Å towards the defect's site. At a charge of 0 the defect has the trapped hole. 74% of its orbital is on one Se, with 18% in all on two I nearby. The Se's bond to Te, of 2.44 Å, lengthens by 0.15 Å, and its 4 bonds to Cs, of 3.96 to 4.10 Å, lengthen by between 0.14 and 0.22 Å.", "Formation energy, not settled: 0.78 eV with the Fermi level in mid-gap (0.42 eV at the valence-band top and 0.10 eV at the conduction-band bottom), with chemical potentials, counted from the elements at 0 K, of −0.06 eV for Se and −0.34 eV for I, in equilibrium with elemental Te, solid CsI from the Materials Project and solid Te₂Se from our own calculations. By these energies the crystal can't form from I₂ at 1000 K and 1 bar (−1.06 eV for I), so the growth that needs the least of that gas is taken, whether or not it is the best.", "At a charge of 0 the defect can capture an electron from the conduction-band bottom, which frees 0.68 eV. Its luminescence isn't settled, since its levels aren't, so these numbers are only for information. The atoms then move, by 7.9 amu^½ Å in mass-weighted distance, and give 0.60 eV to phonons, so the emission peaks at 0.08 eV. Of that relaxation, 0.11 eV is the correction for the cell's size, mostly for the ions' polarisation beyond it. The motion and its forces are only those within the cell. By the forces that set off that motion, the phonons' mean energy is 14 meV, and so the Huang–Rhys factor is 43. That makes the band 0.21 eV wide at half its height in the cold, and 0.42 eV at 300 K. The two states' parabolas cross 0.00 eV up, which is the classical barrier to capture without light. Any error in HSE06's gap passes into these energies.", "At a charge of +3 and +1 at least one starting structure didn't settle, or rearranged the whole cell, and is left out.", "These further numbers aren't settled. Another state at a charge of +3 isn't counted, since the whole cell rearranged. If it is counted, then by r²SCAN+rVV10's own states, at +3, +2, +1, 0 and −1, without the trapped one, (+3/+1) lies 0.11 eV above the valence-band top."]}, "run_times": {"this_property": ["Our DFT code, r²SCAN single point, 2 runs (9 atoms): 7 s (3×3×3 k-mesh) and 9 s (5×5×5 k-mesh) on 4 vCPUs (Intel Xeon).", "Our DFT code, r²SCAN single point with band energies, 3 runs (9 atoms, 3×3×3 k-mesh): from 9 s (bands at 15 k-points) to 11 s (bands at 22 k-points) on 4 vCPUs (Intel Xeon), summing to 30 s.", "Our DFT code, HSE06 single point (9 atoms, 4×4×4 k-mesh): 51 s on 16 vCPUs (Intel Xeon).", "Our DFT code, r²SCAN single point with band energies (9 atoms, 4×4×4 k-mesh, bands at 4 k-points): 11 s on 4 vCPUs (Intel Xeon).", "Our DFT code, r²SCAN DFPT Γ-point phonons, permittivity and Born charges with their ground state (9 atoms, 4×4×4 k-mesh, further k-points of its own for the field's response): 54 s on 16 vCPUs (Intel Xeon).", "pydefect, finite-size charge corrections, 27 runs: 2 to 3 s each on 4 vCPUs, summing to 62 s.", "Its runs, timed or not, include those on the perfect crystal, and any on an element, but not those behind its hull of competing phases."]}}